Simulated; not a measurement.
{"formula": "Cs2Li2SiO4", "space_group": "P-1", "property": "lattice thermal conductivity", "of": {"temperature_K": 600}, "method": {"name": "the phonons' Boltzmann equation with three-phonon, four-phonon and isotope scattering, and wave-like tunnelling between branches, on forces from r²SCAN", "program": "The DFT code, phono3py 4.13 and FourPhonon 1.3, with our own scripts for the force constants", "known_error": "In our tests near 300 K, some in PBEsol, crystals that were too anharmonic for this method or had imaginary modes came out at 0.3 to 4 times the measured value."}, "notes": ["The crystal is taken as perfectly ordered, and any mixing of its elements on one kind of site, as in a solid solution, would usually lower the conductivity, and greatly if their masses differ widely.", "An element's sites are numbered in the order in which the structure lists them.", "Wavevectors q are in the reciprocal axes of the conventional cell.", "The remaining notes are on the crystal's structure and ground state.", "The gap in r²SCAN is typically 20 to 30% too narrow, by our tests."], "caution": "Some of these results are doubtful; see the notes after them.", "values": {"conductivity_W_per_m_K": null}, "structure": {"cell": {"a": 5.551, "b": 5.749, "c": 9.307, "alpha": 84.06, "beta": 76.61, "gamma": 87.33}, "sites": [["Cs", "2i", 0.0173, 0.152, 0.2862], ["Cs", "2i", 0.2876, 0.7329, 0.0168], ["Li", "2i", 0.1979, 0.5891, 0.421], ["Li", "2i", 0.4346, 0.1866, 0.4396], ["Si", "2i", 0.359, 0.3164, 0.7024], ["O", "2i", 0.149, 0.3589, 0.5994], ["O", "2i", 0.237, 0.2057, 0.8694], ["O", "2i", 0.4241, 0.8595, 0.3896], ["O", "2i", 0.4952, 0.4422, 0.2939]], "relaxed_in": "r²SCAN", "starting_structure": "a calculated one from the Materials Project"}, "ground_state": {"method": "r²SCAN", "program": "dft", "energy_above_hull_meV_per_atom": 0, "magnetic_order": "none"}, "notes_on_the_results": {"notes": ["The conductivity isn't settled, since at 600 K the calculated widths of its phonons are on average 9.0% of their frequencies, and we trust this perturbation theory only up to 8%. The fitted force constants give no imaginary phonon.", "The solution itself came to 0.81 W/(m K), as a mean over directions. That and the figures below may be far off, and count as no values. In our tests, crystals that were too anharmonic mostly came out at 0.4 to 0.9 times their measured conductivities, but CuI at 4 times. The force constants were fitted to the forces in 142 randomly displaced supercells, with Born charges found by perturbation theory with r²SCAN.", "By direction, the solution came to 0.89 W/(m K) along a, 0.89 along b and 0.64 along c, and its principal values are 0.61, 0.88 and 0.93. The lowest lies 16° from the normal to a and b.", "The heat capacity is 2.38 MJ/(m³ K). In displacements as large as classical thermal motion's, the cubic forces are 25% of the harmonic ones. The strongest bonds set that figure, which says little of a loosely held atom. Over all the modes, most of which carry little heat, the phonons' widths are on average 9.0% of their frequencies. Four-phonon collisions make 21% of the scattering of those that carry the heat.", "Half of the heat is carried by phonons below 38 cm⁻¹, and nine tenths below 488, in a spectrum that reaches 971 and whose widest gap runs from 615 to 789. Half is carried by free paths of over 4.3 nm, in modes that hold 0.68% of the heat capacity. Half is carried by phonons that are faster than 1.9 km/s, and half by those that live longer than 2.7 ps. These medians follow whichever modes still carry the heat, so more scattering can raise them.", "By frequency, in steps of 100 cm⁻¹ from zero, the shares of the heat are 73, 11, 2, 2, 2, 3, 0, 0 and 3%, with 4% above 900. By branch, counted from the lowest at each wavevector, the first 6 carry 19, 19, 20, 2, 1 and 2%, and the other 48 together 37%.", "These are the 8 modes with the largest shares of the heat on this mesh of 405 wavevectors, each with its number of equivalent wavevectors, its frequency, speed and lifetime, and their joint share: branch 3 at q = (0, 1/9, 0), ×2, 29 cm⁻¹, 4.1 km/s, 9.5 ps, 4.5%; branch 3 at q = (0, 0, 1/5), ×2, 24 cm⁻¹, 3.4 km/s, 10 ps, 3.9%; branch 1 at q = (0, 0, 1/5), ×2, 15 cm⁻¹, 2.6 km/s, 14 ps, 3.0%; branch 3 at q = (1/9, 0, 0), ×2, 31 cm⁻¹, 4.1 km/s, 5.6 ps, 2.9%; branch 2 at q = (1/9, 0, 0), ×2, 17 cm⁻¹, 2.4 km/s, 13 ps, 2.2%; branch 2 at q = (0, 1/9, 0), ×2, 15 cm⁻¹, 2.3 km/s, 14 ps, 2.0%; branch 1 at q = (1/9, 0, 0), ×2, 14 cm⁻¹, 2.2 km/s, 14 ps, 2.0%; branch 1 at q = (0, 1/9, 0), ×2, 15 cm⁻¹, 2.3 km/s, 9.8 ps, 1.4%. The modes nearest Γ also stand for the longer waves that the mesh misses, so their shares, and those of the lowest frequencies, depend on the mesh. The four-phonon rates are sampled at random, so the lifetime and share of a mode that is scattered mostly that way can be far off.", "It would be 18% higher without four-phonon scattering, the same with one isotope of each element, and the same by relaxation times, which treat every collision as resisting the flow. Tunnelling between modes gives 47% of it, or 0.38 W/(m K), which is left out of the shares of the heat above. Our own correction for the longest sound waves, which phono3py's mesh samples poorly, gives 8% of the conductivity. In grains of 100 nm, whose walls scatter every phonon, it is 0.76 W/(m K), or 94% as much. That includes 0.38 W/(m K) of tunnelling, which was calculated again with the walls' scattering added to the modes' widths. Of the heat in those grains, tunnelling aside, half is carried below 40 cm⁻¹ and nine tenths below 519, and the lowest three branches carry 53%. With tunnelling, the conductivity within such a grain is 0.85 W/(m K) along a, 0.83 along b and 0.60 along c. Tunnelling isn't calculated again for the mean values without four-phonon scattering and with one isotope of each element, but is held at 0.38 W/(m K).", "By the fitted force constants, the lowest optical mode at Γ is 49 cm⁻¹, with 94% of its kinetic energy on Cs (64% on Cs2 and 30% on Cs1); and the lowest mode of the waves that double the cell, at q = (1/2, 1/2, 0), is 23 cm⁻¹, with 89% of its kinetic energy on Cs (86% on Cs2). Under 40 cm⁻¹ the fit can be off by tens of cm⁻¹, and can hide a weak instability. A mode can be low because its atoms are heavy, so these shares needn't show which atom is held most loosely.", "At 600 K its phonons are strongly damped. Heat then also shifts their frequencies, which is left out, and can change the value by a third or more.", "A separate calculation of its harmonic spectrum, by frozen waves, found no imaginary mode at its own wavevectors."]}, "run_times": {"this_property": ["Drawing of randomly displaced supercells: 3 s on 4 vCPUs (AMD EPYC).", "r²SCAN single point, 22 runs: from 12 s (54 atoms, 3 k-points) to 23 s (72 atoms, 3 k-points) on 4 vCPUs (AMD EPYC), summing to 6.1 min.", "r²SCAN single point, 124 runs: from 6 s (90 atoms, 2 k-points) to 18 s (90 atoms, 6 k-points) on 16 vCPUs (AMD EPYC), summing to 22 min.", "r²SCAN DFPT permittivity and Born charges with their ground state (18 atoms, 36 k-points, further k-points of its own for the field's response): 17 s on 16 vCPUs (AMD EPYC).", "phono3py and FourPhonon, phonon Boltzmann transport with three-phonon scattering and randomly sampled four-phonon processes, after a fit of force constants to given forces (18 atoms, 405 three-phonon q-points): 14 min on 16 vCPUs (AMD EPYC).", "Together these used 10 vCPU-hours."]}}